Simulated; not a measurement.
{"formula": "Tl6SeI4", "space_group": "P4/mnc", "property": "the band gap as a Kohn–Sham gap plus an explicit derivative discontinuity", "method": {"name": "the GLLB-SC potential, starting from the crystal as relaxed in r²SCAN+rVV10", "program": "GPAW 26.7.0", "run_in": "GLLB-SC", "in_general": "Kuisma and colleagues' potential (2010) models exact exchange, and jumps when an electron is added. It runs self-consistently on the ground state's structure, in any antiferromagnetic order, without spin–orbit coupling. Against measured gaps (Tran and Blaha's list, 2017), at measured cells, ours err by 0.35 eV without bias for 29 common s–p semiconductors. They average 0.8 eV too high for 19 wide-gap insulators, and 0.9 too low for four copper(I) compounds. GPAW gives the levels and the discontinuity, and our own scripts find the band edges. Any check in JDFTx uses pseudopotentials from an atomic solver of our own, since it can't read GPAW's files."}, "values": {"band_gap_in_GLLB-SC_in_eV": 2.58, "excess_of_the_least_direct_gap_over_the_band_gap_in_GLLB-SC_in_eV": 0}, "structure": {"cell": {"a": 9.126, "c": 9.696}, "sites": [["Tl", "4e", 0, 0, 0.3064], ["Tl", "8h", 0.1106, 0.3181, 0], ["Se", "2a", 0, 0, 0], ["I", "8g", 0.1632, 0.6632, 0.25]], "relaxed_in": "r²SCAN+rVV10", "starting_structure": "a measured one from the Crystallography Open Database"}, "notes_on_the_results": {"notes": ["Band gap in GLLB-SC, by GPAW, on the structure that r²SCAN+rVV10 gave: 2.58 eV, direct, at Γ.", "The Kohn–Sham levels lie 1.77 eV apart, and the derivative discontinuity raises the empty ones by 0.81 eV.", "Band gap in r²SCAN+rVV10 itself, by our DFT code in the ground state: 1.67 eV, direct, at Γ."]}, "run_times": {"this_calculation": ["GPAW, GLLB-SC ground state and band-edge search (22 atoms, 3×3×3 k-mesh): 15 min on 16 vCPUs (AMD EPYC)."]}}